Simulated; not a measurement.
{"formula": "Sr3CaSn4O12", "space_group": "Pm", "property": "spontaneous polarisation and its reversal", "method": {"name": "r²SCAN, by the Berry phase along a path from a relaxed non-polar structure, at 0 K", "program": "The DFT code, with our own scripts for that structure, the path, the branch and the barrier", "known_error": "In our tests on 22 ferroelectric phases, the polarisation at 0 K was typically 28% from the one measured at finite temperature and usually too high, by half or more in all five with barriers under 5 meV per atom. At worst it was 6.6 times the measured one in SrBi₂Ta₂O₉ and 3.5 times in Sn₂P₂S₆, or 1.9 and 2.3 times other published values, which we took up only after seeing those misses. No measurement tests the barrier or the field."}, "notes": ["The polarisation is the change from the reference, a non-polar structure halfway to the reversed crystal, on the one branch that the Berry phase follows over 6 points of a path from there to the crystal, which are interpolated and not relaxed. It is the charge that this route carries, and one that moves other atoms, or turns whole molecules, can give another size or the opposite sign.", "The components add as vectors along the cell's oblique axes, and so aren't projections.", "The reference was relaxed with its symmetry held, and is given with its own axes, origin and order of sites.", "The reference is the top of the path. Another route could be easier.", "The ideal field comes from the path's steepest slope of the energy against the polarisation, with the whole crystal turning over at once. Real crystals switch at far lower fields, by moving the walls between domains, if they don't break down first.", "References were sought only in the crystal's primitive cell. An antipolar order that needs a larger cell wasn't tried, and could lie far lower, even below the crystal.", "Where a cation has a lone pair, as Pb, Bi and Sn can, r²SCAN can greatly overstate the polar distortion, as it did in PbTiO₃ and Sn₂P₂S₆.", "The values leave out spin–orbit coupling.", "The remaining notes are on the crystal's structure and ground state.", "The gap in r²SCAN is typically 20 to 30% too narrow, by our tests."], "structure": {"cell": {"a": 5.672, "b": 8.047, "c": 5.721, "beta": 89.93}, "sites": [["Sr", "1a", 0, 0, 0], ["Sr", "1a", 0.4836, 0, 0.4932], ["Sr", "1b", 0.4975, 0.5, 0.5594], ["Ca", "1b", 0.9841, 0.5, 0.0738], ["Sn", "2c", 0.4922, 0.2523, 0.0279], ["Sn", "2c", 0.993, 0.2517, 0.5307], ["O", "1a", 0.5627, 0, 0.0372], ["O", "1a", 0.9206, 0, 0.5507], ["O", "1b", 0.0632, 0.5, 0.4916], ["O", "1b", 0.4007, 0.5, 0.0158], ["O", "2c", 0.2069, 0.2113, 0.244], ["O", "2c", 0.2836, 0.2151, 0.7393], ["O", "2c", 0.708, 0.288, 0.3127], ["O", "2c", 0.787, 0.299, 0.8224]], "relaxed_in": "r²SCAN", "starting_structure": "a calculated one from the Materials Project"}, "values": {"spontaneous_polarisation_μC_per_cm2": 2.1, "switching_barrier_upper_bound_meV_per_atom": 24.0, "polar_well_depth_upper_bound_meV_per_atom": 24.0, "ideal_switching_field_upper_bound_MV_per_cm": 211, "its_components_along_the_axes_μC_per_cm2": {"a": -0.8, "c": 2.0}, "quanta_between_branches_μC_per_cm2": {"a": 34.8, "c": 35.1}, "shifts_along_the_polarisation_Å": {"Sr1": -0.16, "Sr2": -0.16, "Sr3": 0.16, "Ca": 0.26, "Sn1": 0.0, "Sn2": 0.02, "O1": -0.09, "O2": 0.27, "O3": -0.34, "O4": 0.13, "O5": 0.08, "O6": 0.12, "O7": -0.15, "O8": -0.04}, "reference_band_gap_eV": 2.52, "reference_energy_above_the_crystal_meV_per_atom": 24.0, "reference_structure": {"space_group": "Cmmm", "cell": {"a": 7.964, "b": 8.005, "c": 8.219}, "sites": [["Sr", "2a", 0, 0, 0], ["Sr", "2b", 0.5, 0, 0], ["Sr", "2c", 0.5, 0, 0.5], ["Ca", "2d", 0, 0, 0.5], ["Sn", "8m", 0.25, 0.25, 0.2516], ["O", "4e", 0.25, 0.25, 0], ["O", "4f", 0.25, 0.25, 0.5], ["O", "8n", 0, 0.3052, 0.2484], ["O", "8o", 0.192, 0, 0.2583]]}}, "ground_state": {"method": "r²SCAN", "program": "dft", "energy_above_hull_meV_per_atom": 8, "magnetic_order": "none"}, "notes_on_the_results": {"notes": ["The shifts of the crystal's sites run from the reference to the crystal, and are measured from the mean of the O atoms. The largest shift in any direction is 0.53 Å, of O.", "The path has a gap at every point that was calculated."]}, "run_times": {"this_property": ["r²SCAN relaxation (20 atoms, 36 k-points, 6 steps): 10 s on 16 vCPUs (AMD EPYC).", "r²SCAN single point (20 atoms, 150 k-points): 21 s on 4 vCPUs (AMD EPYC).", "r²SCAN single point with band energies (20 atoms, 32 k-points, bands at 58 k-points): 7 s on 16 vCPUs (AMD EPYC).", "r²SCAN single point with band energies (20 atoms, 32 k-points, bands at 4 k-points): 7 s on 4 vCPUs (AMD EPYC).", "r²SCAN single point with Berry-phase polarisation, 6 runs (20 atoms, 75 k-points): 14 to 29 s each on 4 vCPUs (AMD EPYC), summing to 2.5 min.", "Together these used 16 vCPU-minutes."]}}